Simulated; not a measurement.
{"formula": "VPdAu2", "space_group": "P2_1/m", "property": "plasma frequency and Fermi velocity", "method": {"name": "r²SCAN", "program": "The DFT code and BoltzTraP2 26.3.1", "known_error": "In our tests on 28 metals, its plasma frequencies missed the measured ones by 13% in the median and were mostly too high, most of all in the magnets Fe and FeSn, at 1.7 and 2.6 times the measured."}, "notes": ["BoltzTraP2 interpolated the bands from 9049 irreducible k-points. The sums over the Fermi surface are at 300 K, without spin–orbit coupling, averaged over magnetic domains. The plasma frequency is Drude's, unscreened. All electrons are taken to have one mean free path λ, which isn't calculated. Correlations that make electrons heavier are left out.", "These are the figures of the magnetic order that is given, and can change much with that order.", "The remaining notes are on the crystal's structure and ground state.", "r²SCAN can give a metal moments that are too large, or that the real one lacks, and can choose the wrong order."], "caution": "The crystal's structure or ground state is in some doubt; see the notes after the results.", "values": {"plasma_frequency_eV": 2.28, "rms_fermi_velocity_1e5_m_per_s": 2.53, "resistivity_times_mean_free_path_1e-16_ohm_m2": 26.1, "lowest_plasma_frequency_eV": 1.98, "highest_plasma_frequency_eV": 2.56, "resistivity_times_mean_free_path_along_best_axis_1e-16_ohm_m2": 21.5, "resistivity_times_mean_free_path_along_worst_axis_1e-16_ohm_m2": 33.3}, "structure": {"cell": {"a": 5.733, "b": 3.922, "c": 6.361, "beta": 115.46}, "sites": [["V", "2e", 0.195, 0.25, 0.1183], ["Pd", "2e", 0.69, 0.25, 0.1119], ["Au", "2e", 0.4362, 0.25, 0.6271], ["Au", "2e", 0.9433, 0.25, 0.6444]], "relaxed_in": "r²SCAN", "starting_structure": "a calculated one from the Alexandria database"}, "ground_state": {"method": "r²SCAN", "program": "dft", "energy_above_hull_meV_per_atom": 48, "magnetic_order": "antiferromagnetic"}, "notes_on_the_results": {"notes": ["The plasma frequency is 2.56 eV at 11° from a, 2.26 along b and 1.98 at 11° from the normal to the ab plane, with a root mean square of 2.28. On their own k-mesh, these sums have 0.50 states per eV and atom at the Fermi level.", "The resistivity times λ is 21.5 × 10⁻¹⁶ Ω m² at 12° from a, 25.9 along b and 33.3 at 12° from the normal to the ab plane, with a harmonic mean of 26.1.", "The remaining notes are on the crystal's structure and ground state.", "In its magnetic order, a distortion strains the crystal by up to 0.4%, which is averaged out in the structure that is given."]}, "run_times": {"this_property": ["r²SCAN single point with band energies, 41 runs (16 atoms, 384 k-points, spin-polarised): from 79 s (bands at 141 k-points) to 2.5 min (bands at 360 k-points) on 16 vCPUs (AMD EPYC), summing to 88 min.", "BoltzTraP2, band interpolation and Boltzmann transport, 4 runs (16 atoms, 18 bands): from 5 s (141 irreducible k-points) to 54 s (3,062 irreducible k-points) on 4 vCPUs (AMD EPYC), summing to 74 s.", "BoltzTraP2, band interpolation and Boltzmann transport (16 atoms, 18 bands, 9,049 irreducible k-points): 3.3 min on 32 vCPUs (AMD EPYC).", "Together these used 25 vCPU-hours."]}}